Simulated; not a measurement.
{"step": "SiHCl2* → SiHCl* + Cl*", "face": "Rh(100)", "about": "Part of a network of reactions for the thermal atomic layer deposition of Rh on itself. The slab was cut from the crystal at rev-vdW-DF2's lattice (a = 3.811 Å), and is 7.6 Å thick, with its lowest 60% of atoms held. In rev-vdW-DF2 its surface energy is 14% above that of the lowest face that was tried, (111). In rev-vdW-DF2's tests of this slab with Cl, CO and an adatom, a finer k-mesh than the energies' moved an energy of adsorption by up to 0.01 eV (0.6%), a wider cell (where the site was the same) by 0.007 eV (0.4%), and more held layers by 0.02 eV (1.1%), where the percentages are of those energies' mean size.", "method": "Plane-wave PAW DFT in our DFT code. rev-vdW-DF2 made the structures and vibrations, from starts that learned potentials proposed, and r²SCAN+rVV10, optB88-vdW and RPBE are single points on those structures. optB88-vdW is close kin to rev-vdW-DF2, so their agreement shows little, and RPBE has no dispersion, so it binds large fragments too weakly. A star marks what is adsorbed. Each fragment is alone in its cell on a clean face, where a film that grows is crowded and rough. Energies are electronic, with no zero-point energy unless they say so. The slab is Rh80, with its lowest 48 atoms held, in a cell of 1.16 nm² by 25 Å, with a dipole correction. Its k-mesh is 2×2 shifted for structures and 3×3 for energies, which are extrapolated from a Gaussian smearing of 0.2 eV. Each energy had a search for lower electronic states. rev-vdW-DF2's also tested for a magnet, and the other methods have spin only where it found one. Wavenumbers are with the slab held still, so by the reduced mass the stretch of a bond to one of its atoms is too low, by up to about half where that atom is much the lighter. Reactants and products are each at their lowest found, and apart, from runs that aren't among those timed here. Atoms count as bonded within 1.22 times the sum of their covalent radii plus 0.1 Å, and hollows of different stacking aren't told apart.", "search": "The learned potential PET-MAD began 36 scans and 80 guesses with the bonds half made, and refined the lowest. DFT tried 1 of the lowest paths, and a lower one may exist. Moves between sites and conformers are taken to be faster than the step. One calculator jumped between all these structures, which is the likely cause of any warning on its trajectory's energy.", "known_errors": ["Against 15 barriers of small molecules on Ru, Rh, Ir and NiAl, derived from measurements (three are those of functionals that match molecular beams, one of them RPBE), the mean absolute error was 0.41 eV (46% of the mean size) in rev-vdW-DF2, 0.50 (55%) in r²SCAN+rVV10, 0.35 (39%) in optB88-vdW and 0.16 (18%) in RPBE. On average rev-vdW-DF2 put the 7 from the gas 0.56 eV (77%) too low, the 5 splittings on the surface 0.29 eV (31%) too low and the 3 recombinations 0.28 eV (22%) too high. In rev-vdW-DF2, 29 differences between them of over 0.2 eV (0.87 on average) were 58% off, and 86% had the right sign. So rev-vdW-DF2 missed our pass mark (0.2 eV and 25%, with differences under 50% off and 85% right in sign). RPBE met it. Trends between faces are barely tested. No measured case had a halogen, a precursor or a large ligand, or was on Mo or a silicide.", "A random 162 steps were searched again on PET-MAD alone, about three times as hard and from another seed. In rev-vdW-DF2 its top was over 0.1 eV lower (about 14% of a typical barrier) in 24, and that much higher in 11. Only 10 of the lower ones were converged saddles that lead to the products, and those were at most 0.5 eV lower.", "As a test of the program alone, VASP made r²SCAN+rVV10 single points on the same structures for 1099 steps of smaller fragments without spin. Its barriers differed from our DFT code's by a mean 0.004 eV (0.6% of their mean size), and by at most 0.03."], "outcome": "The top is a saddle that was converged on DFT's forces, with a negative curvature along its mode. DFT relaxations from its two sides gave the structures before and after it. Those could stop at 0.05 eV/Å, so either may be a shelf and no true minimum.", "top_above_the_reactants_eV": {"rev-vdW-DF2": 0.01, "r²SCAN+rVV10": 0.0, "optB88-vdW": 0.01, "RPBE": 0.03, "range": "0.03 eV, of values near zero (0.01 eV without RPBE)"}, "reaction_energy_eV": {"rev-vdW-DF2": -0.86, "r²SCAN+rVV10": -1.01, "optB88-vdW": -0.8, "RPBE": -0.65, "range": "0.36 eV, 43% of their mean size (0.21 eV without RPBE)", "signs": "agree"}, "rates": {"about": "By transition-state theory, at kT/h over the highest in free energy of the top and the two sides, with no tunnelling, diffusion or count of equivalent paths. Where two fragments meet, a constant is per site, and is to be multiplied by both coverages. The adsorbate's atoms vibrate harmonically on a rigid slab, with imaginary modes and those under 50 cm⁻¹ raised to that, which understates the entropy of what is loosely bound.", "°C": [200, 300, 400], "forward": {"rev-vdW-DF2_zero_point_change_to_the_top_eV": -0.01, "rev-vdW-DF2_prefactor_over_the_top_at_300_°C_per_s": "1.9e+12", "log10_rate_constant_per_s": {"rev-vdW-DF2": [12.3, 12.3, 12.3], "r²SCAN+rVV10": [12.3, 12.3, 12.3], "optB88-vdW": [12.2, 12.2, 12.2], "RPBE": [12.0, 12.1, 12.1], "range": [0.3, 0.2, 0.2], "range_without_RPBE": [0.1, 0.1, 0.1]}}, "backward": {"rev-vdW-DF2_zero_point_change_to_the_top_eV": 0.01, "rev-vdW-DF2_prefactor_over_the_top_at_300_°C_per_s": "3.2e+12", "log10_rate_constant_per_s": {"rev-vdW-DF2": [3.2, 4.8, 5.9], "r²SCAN+rVV10": [1.7, 3.6, 4.9], "optB88-vdW": [3.8, 5.3, 6.4], "RPBE": [5.2, 6.5, 7.4], "range": [3.5, 2.9, 2.5], "range_without_RPBE": [2.1, 1.7, 1.5]}}}, "in_rev-vdW-DF2": {"apart": {"SiHCl2*": "Cl to 2 Rh; Si to 2 Rh; Cl to 1 Rh", "Cl*": "Cl to 4 Rh", "SiHCl*": "Si to 2 Rh; Cl to 2 Rh"}, "along_the_path": {"before": {"eV_against_the_top_on_the_structures_mesh": 0.0, "parting_Si2–Cl4_Å": 2.24, "bonded": "Cl to 2 Rh; Si to 2 Rh; Cl to 1 Rh"}, "top": {"eV_against_the_top_on_the_structures_mesh": 0.0, "parting_Si2–Cl4_Å": 2.38, "bonded": "Cl to 2 Rh; Si to 2 Rh; Cl to 1 Rh"}, "after": {"eV_against_the_top_on_the_structures_mesh": -2.04, "parting_Si2–Cl4_Å": 3.95, "bonded": "Cl to 4 Rh (×2); Si to 4 Rh"}}, "at_the_top": {"bonds_to_the_slab_Å": {"Cl1–Rh(s)": [2.55, 2.56], "Si2–Rh(s)": [2.29, 2.38], "Cl4–Rh(s)": [2.43]}, "own_bonds_Å": {"Cl1–Si2": 2.24, "Si2–H3": 1.49, "Si2–Cl4": 2.38}, "bader_charge_e": 0.14, "bader_charges_e": {"Cl1": -0.6, "Si2": 1.85, "H3": -0.59, "Cl4": -0.53}, "work_function_eV": {"clean": 5.37, "with_it": 5.18}, "d_band_centre_of_the_bonded_atoms_when_clean_eV": -1.69, "largest_move_of_a_slab_atom_Å": 0.15, "wavenumbers_cm-1": "65i 54 71 119 137 186 271 295 347 661 672 2129", "structure_Å": "Cl1 0.00 0.00 2.19; Si2 -0.20 2.21 1.90; H3 -0.68 2.57 3.27; Cl4 2.05 2.77 2.47; Rh(s) 1.39 -0.05 0.05; Rh(s) -1.43 -0.02 0.06; Rh(s) 1.33 2.70 0.15; Rh(s) -1.41 2.70 0.03"}}, "notes": ["Past the top further bonds part, to give SiH* + 2 Cl*, so the path doesn't end at the equation's products, and any backward rate follows only from detailed balance."], "run_times": ["a search for a fragment's poses with the learned potential PET-MAD (84 atoms): 691 s on 16 vCPUs (AMD EPYC).", "a search for a step's saddles with the learned potential PET-MAD (84 atoms): 3,694 s on 16 vCPUs (AMD EPYC).", "rev-vdW-DF2 search for a saddle and its ends in our DFT code, with the learned potential PET-MAD choosing the steps (84 atoms): 2,229 s on 16 vCPUs (Intel Xeon).", "rev-vdW-DF2 relaxation of a slab in our DFT code (80 atoms): 67 s on 16 vCPUs (Intel Xeon).", "rev-vdW-DF2 single point on a slab in our DFT code, with a search for lower electronic states, 3 runs (80 to 84 atoms): 36 to 509 s each on 16 vCPUs (AMD EPYC, Intel Xeon).", "r²SCAN+rVV10 single point on a slab in our DFT code, with a search for lower electronic states, 2 runs (80 to 84 atoms): 157 to 218 s each on 16 vCPUs (AMD EPYC).", "optB88-vdW single point on a slab in our DFT code, with a search for lower electronic states, 2 runs (80 to 84 atoms): 66 to 129 s each on 16 vCPUs (AMD EPYC, Intel Xeon).", "RPBE single point on a slab in our DFT code, with a search for lower electronic states, 2 runs (80 to 84 atoms): 58 to 153 s each on 16 vCPUs (AMD EPYC, Intel Xeon).", "rev-vdW-DF2 force constants of an adsorbate by finite differences in our DFT code (84 atoms): 589 s on 16 vCPUs (Intel Xeon)."]}